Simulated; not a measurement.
{"formula": "Mg3Ag4", "space_group": "I4/mmm", "property": "surface energy and work function", "of": {"face": "(0 0 1)", "termination": "Ag, with Mg at 1.59 Å beneath it as cut"}, "method": {"name": "r²SCAN on a slab", "program": "dft", "known_error": "In our r²SCAN tests, work functions were 0.2 eV too low on average and up to 0.7 (37 faces of 16 crystals), and five elements' mean surface energies within 21% of measurement; compounds' are untested."}, "notes": ["The surface stress is rough: in our test on one face of a metal, it went from 0.8 to 1.9 N/m with the mesh and the thickness.", "The cut breaks 36.4 Ag–Ag (2.85 Å) and 18.2 Mg–Ag (3.22 Å) bonds per nm², for the two new faces together.", "The slab is bare and stoichiometric. A learned potential (PET-OMat) chose its cut and starting positions, from which r²SCAN relaxed it. A reconstruction may have been missed, and no other thickness was tried."], "structure": {"cell": {"a": 3.315, "c": 22.775}, "sites": [["Mg", "2a", 0, 0, 0], ["Mg", "4e", 0, 0, 0.1445], ["Ag", "4e", 0, 0, 0.2857], ["Ag", "4e", 0, 0, 0.4276]], "relaxed_in": "r²SCAN", "starting_structure": "a calculated one from the Alexandria database", "slab": {"atoms": 7, "thickness_A": 11.4, "surface_cell": {"a": 3.32, "b": 3.32, "gamma": 90.0}}}, "values": {"surface_energy_J_per_m2": 1.13, "work_function_eV": 4.16, "tensile_surface_stress_averaged_over_directions_N_per_m": 1.6, "outer_atoms_move_out_from_slab_middle_A": {"Ag": -0.03}}, "ground_state": {"method": "r²SCAN", "program": "dft", "energy_above_hull_meV_per_atom": 9, "magnetic_order": "none"}, "run_times": {"this_property": ["The learned potential PET-OMat, first guess at the structure, which DFT may not use (7 atoms): 11 s on 4 vCPUs (AMD EPYC).", "The learned potential PET-OMat, screening and relaxations of candidate slabs, 3 runs (at most 112 atoms): from 14 s (1 face) to 2.8 min (14 faces) on 16 vCPUs, summing to 3.8 min.", "r²SCAN relaxation in a fixed cell, 3 runs (cell with vacuum): from 66 s (35 atoms, 32 k-points, 5 steps) to 2.0 min (56 atoms, 22 k-points, 4 steps) on 16 vCPUs (Intel Xeon), summing to 4.3 min.", "r²SCAN relaxation in a fixed cell (7 atoms, 121 k-points, cell with vacuum, 5 steps): 29 s on 4 vCPUs (Intel Xeon).", "r²SCAN single point, 4 runs: from 17 s (14 atoms, 1,020 k-points) to 86 s (35 atoms, 60 k-points, cell with vacuum) on 16 vCPUs, summing to 3.7 min.", "r²SCAN single point, 4 runs (7 atoms): from 24 s (289 k-points, cell with vacuum) to 2.6 min (1,700 k-points) on 4 vCPUs (Intel Xeon), summing to 7.0 min.", "Together these used 3.7 vCPU-hours.", "These runs were for 4 cuts of its faces together."]}}